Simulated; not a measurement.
{"material": "amorphous La₄₆Hf₃₁Al₂₃ oxide", "nominal_atomic_percent": {"Al": 8.66, "Hf": 11.68, "La": 17.33, "O": 62.34}, "how_its_cells_were_made": "The learned potential PET-MAD-S 1.6 cooled 6 melts of about 100 atoms (starting temperature 4400 to 4500 K) at 96 to 99 K/ps, with its pressure corrected to DFT's, to 45% of their starting temperature, and then to 300 K in a few ps. VASP, in r²SCAN+rVV10 without spin, then relaxed each glass's atoms and volume at 0 K. Springs kept the hot anions from pairing. So fast a quench leaves more disorder than a real glass has, and the composition may really crystallise or unmix.", "cell": "Number 5 of 6. One cell's values scatter about the glass's.", "atoms_in_the_cell": {"Al": 8, "Hf": 12, "La": 18, "O": 63}, "structure": {"method": "A learned potential's quench, last relaxed in r²SCAN+rVV10 by our DFT code.", "cubic_cell_side_angstrom": 11.329, "positions_angstrom": {"Al": [[1.76, 9.59, 11.31], [4.78, 9.99, 1.15], [3.45, 0.97, 6.78], [1.18, 4.74, 2.71], [10.39, 3.02, 8.5], [8.04, 10.04, 0.88], [7.83, 2.48, 8.05], [10.97, 8.36, 3.87]], "Hf": [[3.01, 9.39, 8.04], [7.55, 2.37, 4.45], [8.48, 8.17, 6.36], [5.47, 7.09, 6.16], [8.92, 10.9, 3.66], [9.06, 10.27, 9.39], [1.15, 0.72, 9.41], [5.41, 4.51, 1.69], [10.6, 7.61, 0.78], [1.79, 3.96, 8.11], [8.15, 5.11, 6.5], [6.79, 10.96, 6.36]], "La": [[6.48, 7.78, 9.77], [3.07, 2.35, 0.44], [2.81, 7.44, 2.42], [5.08, 3.96, 8.87], [2.92, 6.55, 10.4], [11.24, 7.1, 8.35], [5.44, 0.02, 9.67], [6.39, 7.99, 3.15], [4.95, 1.02, 3.18], [1.96, 10.77, 3.84], [3.69, 3.71, 5.03], [2.22, 6.72, 5.8], [11.17, 1.27, 1.44], [10.97, 2.87, 5.31], [11.13, 10.4, 6.47], [11.23, 4.48, 11.25], [7.72, 2.11, 0.23], [8.99, 5.08, 2.63]], "O": [[9.42, 3.4, 7.1], [1.4, 8.28, 4.12], [6.46, 1.98, 9.13], [2.43, 5.39, 3.74], [1.32, 8.64, 7.06], [1.29, 3.34, 1.64], [4.53, 9.81, 2.89], [8.77, 10.26, 5.72], [9.52, 6.31, 7.02], [10.8, 10.14, 3.62], [7.73, 11.11, 10.72], [8.14, 9.38, 2.58], [10.29, 8.17, 5.46], [0.91, 8.75, 1.27], [5.6, 3.52, 0.01], [9.46, 5.98, 0.5], [8.5, 4.06, 4.81], [8.89, 0.21, 1.6], [2.78, 4.14, 9.95], [4.62, 5.32, 6.55], [6.96, 0.26, 4.27], [3.91, 8.12, 6.8], [11.06, 4.39, 3.61], [7.01, 2.91, 2.53], [4.16, 3.21, 2.58], [5.68, 2.65, 4.94], [10.15, 7.33, 2.74], [10.65, 11.17, 8.69], [11.23, 4.52, 8.87], [6.56, 8.98, 5.7], [4.07, 5.89, 1.14], [2.07, 6.02, 8.16], [0.72, 10.98, 11.07], [6.33, 9.21, 0.66], [5.07, 6.16, 9.71], [4.7, 9.13, 9.22], [4.89, 11.29, 7.15], [0.98, 6.03, 1.5], [2.2, 0.69, 2.07], [0.67, 2.2, 10.63], [0.31, 6.88, 10.52], [1.51, 4.31, 6.15], [7.13, 4.14, 7.87], [9.41, 1.51, 3.94], [3.11, 0.82, 9.9], [2.19, 11.22, 7.53], [0.53, 2.21, 7.94], [3.4, 1.04, 5.02], [7.02, 7.06, 7.59], [6.78, 5.87, 2.21], [9.23, 9.03, 11.16], [7.39, 10.37, 8.21], [3.4, 9.14, 0.51], [7.48, 6.62, 5.14], [9.42, 8.72, 8.17], [7.64, 1.49, 6.57], [0.59, 0.76, 5.15], [4.57, 7.1, 4.33], [1.92, 8.93, 9.65], [3.38, 2.65, 7.43], [9.65, 3.09, 1.03], [9.06, 2.34, 9.4], [5.04, 0.4, 0.81]]}}, "density": {"method": "The volume that VASP's r²SCAN+rVV10 gave after the learned potential's quench.", "known_error": "It was 4% from the measured density (root mean square) in 45 oxide glasses and dense films.", "g_per_cm3": 6.7}, "thermal_conductivity": {"method": "Calculated by the harmonic theory of Allen and Feldman, in r²SCAN+rVV10 without spin, by our plane-wave PAW DFT code. That relaxed the cell's atoms again at its volume, to 0.003 eV/Å, and found its force constants by perturbation theory, at 500 eV and Γ. They were interpolated to 4×4×4 wavevectors, with the long-ranged forces of the Born charges. A mode's diffusivity sums its couplings to the others by the heat flux, and we gave that sum's delta function a Gaussian's standard deviation of 0.99 meV, which is four spacings of the lower half of the modes. The modes have Bose–Einstein statistics, and the structure is frozen at every temperature. Anharmonicity, the long free paths of sound waves, any electrons' heat and a film's interfaces are left out.", "known_error": "It usually reads low, and it failed its check on films. For about 55 bulk oxide glasses at room temperature, it gave a median 0.8 of the measured value, and 0.65 to 1.1 for eight in ten. About a quarter of those were measured as diffusivities, which we multiplied by our own heat capacities. For 19 oxide and nitride films the median was 0.8 too, but that range was 0.5 to 1.6, and it predicted the changes between one laboratory's films no better than assuming none. In–Zn and In–Ga–Zn oxides read 0.45 to 0.75, and no oxide of Hf or Zr could be checked. Other temperatures are nearly unchecked, and the cold values can be much lower still, as Si₃N₄'s was at 100 K.", "at_300_k_w_per_m_k": 0.767, "along_x_y_and_z_at_300_k_w_per_m_k": [0.83, 0.732, 0.738], "by_temperature_w_per_m_k": {"100 K": 0.405, "150 K": 0.547, "200 K": 0.648, "250 K": 0.718, "300 K": 0.767, "400 K": 0.826, "500 K": 0.859, "600 K": 0.878}}, "dielectric_response": {"method": "Perturbation theory in r²SCAN+rVV10 by our DFT code, on a shifted 2×2×2 mesh, with the ions' part from the harmonic modes at Γ. One soft mode can dominate that part in a cell.", "known_error": "These weren't themselves checked against measurements. In 356 oxide cells both constants were a median 2% above those of a method in VASP, whose static constant erred by about 25% against measured oxides. That one was 1.6 to 1.8 times too high for five of nine films with much La or Zr, and only 0.4 to 0.6 of the four highest measured constants, those of Nb₂O₅, SrTa₂O₆, LaLuO₃ and a bismuth borate.", "electronic_dielectric_constant": 3.99, "static_dielectric_constant": 21.3, "mean_born_charges_e": {"Al": 2.78, "Hf": 4.68, "La": 4.13, "O": -2.42}}, "run_times": ["r²SCAN+rVV10 relaxation, perturbation theory with a field and Allen–Feldman sums in our DFT code (101 atoms): 730 s on 16 vCPUs (AMD EPYC)."]}